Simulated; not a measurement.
{"film": "amorphous Ga–Zn oxide (Ga:Zn = 1:1)", "defect": "an oxygen vacancy", "method": "Plane-wave PAW DFT in VASP 6.6.1, with the potentials In_d, Ga_d_GW, Zn, O and H, at 450 eV, in a periodic amorphous cell of about 72 metal atoms, made self-consistent at the one k-point (¼, ¼, ¼). Each run begins with a rough one in PBEsol, which in a charged cell gives a BRMIX warning, as it starts from neutral atoms. Every run is a single point at a structure that r²SCAN relaxed in our DFT code, in a cell that a learned potential had quenched. A defect's structure is a minimum from a search about one site. It needn't be the lowest there, nor its charge the stable one. The cell has one defect for about 100 O, and a uniform background cancels any charge. Its O are matched to the perfect film's by the least movement, which also names any vacant site, and a distance from the defect is from the nearest of that site and its H. The O K edge is the absorption of X-rays by one O's 1s electron, in the dipole approximation, as the mean of three polarisations. The cell is made self-consistent, without spin, with a whole 1s electron or half of one taken from that O and from the cell, in the meta-GGA r²SCAN or LAK. With that density held, the empty levels are found at four special k-points. A line's energy is its level, plus the cost in total energy of the whole hole in the same functional, plus one constant for each method, which puts crystalline ZnO's highest peak at 537.6 eV, the median of seven published spectra, which span 1.1 eV. Lines are Gaussians, 1 eV wide at half height, and there are no vibrations or excitations of a second electron. Everything is for 528 to 548 eV. The edge is where the cross-section first reaches 0.25 Mb, the mean energy is weighted by it, and a peak is a maximum that stands out by 3% of the highest. An initial-state shift is the depth of r²SCAN's 1s level with no hole, less the mean in the perfect cell. For that, the levels of the half of the atoms that lie furthest from the defect are aligned with the perfect cell's. The O is the hydroxyl's, or at a vacancy the one within 4 Å whose level the vacancy changes most, up or down. It's compared with the O at the same site of the perfect film. A film's spectrum would be the mean over all its O. The initial-state shifts aren't corrected for the charged defect's periodic images or background. In, Ga and Zn count as bonded to O within 2.65, 2.35 and 2.5 Å, and to H within 2.45, 2.2 and 2.25, and H to O within 1.3.", "film's_making": "The film is modelled by 8 cubic, periodic and stoichiometric cells of 162 atoms, with no surface and no hydrogen of their own. A learned potential cooled each from a melt, at 10 K/ps from 1,900 to 700 K, at no pressure. r²SCAN relaxed the cells to zero pressure, though a cube keeps a shear stress of about 1 GPa, and aged them: it put a vacancy (neutral, and +2) or a proton at each O, or a hydride beside each metal atom, relaxed, undid that and relaxed again, and kept any form that was over 0.04 eV lower with no O–O or metal–metal bond. A wider search can still find lower ones. A sputtered or ALD film isn't made so, and its structure may differ.", "known_errors": "At three sites in r²SCAN with a whole hole, a 3×3×3 mesh in place of the four k-points changed the cross-section by 1% on average, and moved the edge and peaks by at most 0.1 eV, though a faint peak can come or go. No larger cell was tried, and no second code has repeated a spectrum.", "lab_check": "Six measured peaks of crystalline β-Ga₂O₃, In₂O₃ and Mg(OH)₂ were compared with our nearest ones. On the scale that we had fixed beforehand, from the highest peaks of ZnO and MgO, r²SCAN's with a whole hole were 1.0 eV off on average, or 30% of the peaks' spacing, which misses our bar of 15%. That matched different peaks of MgO, so after seeing the spectra we set the scale here on ZnO alone. On it the miss is 0.5 eV (15%) with a whole hole in either functional, which is no fresh test. Half a hole does as well on the oxides, but gives no separate first peak in the hydroxide. The heights weren't checked, and we found no measured spectrum of a film like these or of a defect.", "series": "O K edges: oxygen vacancies in amorphous Ga–Zn oxide (Ga:Zn = 1:1)", "cell": {"name": "cell 4, site 82", "atoms_with_no_defect": "Ga36 Zn36 O90", "side_Å": 12.64, "film's_density_g/cm³": 5.17}, "charge": "+2", "metals_about_the_vacant_site_in_the_perfect_film": "Ga2Zn", "atoms_within_4_Å_of_the_defect_or_described_below,_by_their_numbers_in_this_cell,_xyz_in_Å": "the vacant site: 0.00 0.00 0.00; Zn 43: -0.86 0.25 -1.24; O 111: -0.84 -1.40 -0.39; Ga 20: 0.12 -1.73 1.11; O 155: 1.51 -1.14 -1.73; O 136: -0.08 -0.57 2.55; O 148: -0.26 2.14 1.57; O 99: -0.07 2.39 -1.24; Ga 32: 0.93 2.72 0.32; O 91: -2.70 1.10 -0.95; Zn 58: -0.02 -2.43 -1.94; O 118: -0.44 0.46 -3.10; O 159: 2.55 1.95 0.18; O 96: 1.77 -2.59 0.97; Ga 12: 1.37 0.09 -3.02; Ga 16: 0.39 1.13 3.15; Ga 35: -1.89 2.77 -1.41; O 121: -1.02 -2.92 2.02; Zn 65: -2.07 -1.50 2.83; Zn 59: -3.67 0.93 0.70; Zn 50: 3.26 -1.67 -1.33", "about_this_form": ["The film doesn't go back once this defect is undone, so its changes include a lasting rearrangement."], "O": "atom 136", "is": "the most changed O within 4 Å", "neighbours_(and_how_many_O_each_metal_has)": "Ga at 1.86 Å (4 O), Ga at 1.86 Å (5 O), Zn at 2.21 Å (4 O), Zn at 2.27 Å (5 O)", "from_the_defect_Å": 2.61, "in_the_perfect_film": "Ga at 1.83 Å (4 O), Ga at 1.83 Å (4 O), Zn at 1.99 Å (4 O)", "moved_from_there_Å": 0.55, "initial-state_shift_in_r²SCAN_eV": 0.24, "of_which_the_change_from_the_perfect_film_eV": 0.56, "absorption_in_the_perfect_film": {"cross-section_in_Mb_at_every_0.5_eV_from_528_eV": {"r²SCAN, whole hole": "0.00 0.00 0.00 0.00 0.00 0.00 0.00 0.02 0.08 0.20 0.38 0.59 0.75 0.81 0.94 1.05 1.03 0.97 0.90 0.86 0.80 0.78 0.85 0.82 0.63 0.52 0.53 0.53 0.49 0.44 0.40 0.42 0.43 0.43 0.39 0.34 0.31 0.31 0.28 0.29 0.31", "r²SCAN, half a hole": "0.00 0.00 0.00 0.00 0.00 0.00 0.02 0.06 0.12 0.21 0.33 0.46 0.54 0.65 0.80 0.90 0.94 1.00 1.10 1.11 0.98 0.95 1.03 0.99 0.85 0.78 0.76 0.74 0.65 0.56 0.54 0.55 0.56 0.52 0.47 0.41 0.39 0.35 0.34 0.36 0.35", "LAK, whole hole": "0.00 0.00 0.00 0.00 0.00 0.00 0.01 0.03 0.10 0.23 0.41 0.60 0.73 0.79 0.93 1.01 1.00 0.94 0.87 0.81 0.75 0.74 0.81 0.78 0.61 0.51 0.51 0.50 0.47 0.43 0.41 0.42 0.43 0.42 0.38 0.34 0.31 0.30 0.28 0.29 0.31"}, "peaks_in_eV_(and_Mb)": {"r²SCAN, whole hole": "535.6 (1.05), 539.2 (0.86), 544.2 (0.44)", "r²SCAN, half a hole": "537.3 (1.13), 539.1 (1.04)", "LAK, whole hole": "535.6 (1.02), 539.1 (0.82)"}, "edge_eV": {"r²SCAN, whole hole": 532.66, "r²SCAN, half a hole": 532.69, "LAK, whole hole": 532.57}, "mean_energy_eV": {"r²SCAN, whole hole": 538.92, "r²SCAN, half a hole": 539.4, "LAK, whole hole": 538.89}}, "absorption_with_the_defect": {"cross-section_in_Mb_at_every_0.5_eV_from_528_eV": {"r²SCAN, whole hole": "0.00 0.00 0.00 0.00 0.00 0.00 0.01 0.03 0.11 0.32 0.59 0.78 0.95 1.15 1.23 1.20 0.94 0.68 0.58 0.56 0.59 0.59 0.56 0.60 0.71 0.78 0.74 0.62 0.45 0.36 0.35 0.38 0.39 0.36 0.36 0.34 0.34 0.34 0.32 0.30 0.30", "r²SCAN, half a hole": "0.00 0.00 0.00 0.00 0.00 0.00 0.02 0.07 0.16 0.30 0.46 0.61 0.82 1.02 1.25 1.35 1.14 0.92 0.79 0.74 0.73 0.67 0.62 0.69 0.88 1.02 0.98 0.78 0.57 0.48 0.50 0.52 0.47 0.45 0.42 0.41 0.41 0.37 0.34 0.34 0.34", "LAK, whole hole": "0.00 0.00 0.00 0.00 0.00 0.00 0.02 0.07 0.17 0.40 0.63 0.77 0.93 1.11 1.19 1.13 0.84 0.63 0.55 0.54 0.57 0.56 0.54 0.61 0.71 0.76 0.71 0.58 0.42 0.34 0.33 0.36 0.38 0.36 0.35 0.34 0.34 0.33 0.31 0.29 0.30"}, "peaks_in_eV_(and_Mb)": {"r²SCAN, whole hole": "535.1 (1.24), 540.5 (0.78), 543.8 (0.39)", "r²SCAN, half a hole": "535.4 (1.36), 540.6 (1.03), 543.4 (0.52)", "LAK, whole hole": "535.1 (1.20), 538.1 (0.57), 540.4 (0.76), 543.9 (0.38)"}, "edge_eV": {"r²SCAN, whole hole": 532.37, "r²SCAN, half a hole": 532.32, "LAK, whole hole": 532.21}, "mean_energy_eV": {"r²SCAN, whole hole": 538.64, "r²SCAN, half a hole": 538.98, "LAK, whole hole": 538.58}}, "change_from_the_perfect_film_eV": {"edge": {"r²SCAN, whole hole": -0.29, "r²SCAN, half a hole": -0.37, "LAK, whole hole": -0.37}, "mean energy": {"r²SCAN, whole hole": -0.28, "r²SCAN, half a hole": -0.42, "LAK, whole hole": -0.31}}, "run_times": ["r²SCAN ground state, with core levels and field gradients, in VASP, 2 runs (161 to 162 atoms): 352 to 529 s each on 16 vCPUs (AMD EPYC).", "r²SCAN single point with a core hole, and its absorption at that density, in VASP, 2 runs (161 to 162 atoms): 1,201 to 1,926 s each on 16 vCPUs (AMD EPYC).", "r²SCAN single point with half a core hole, and its absorption at that density, in VASP, 2 runs (161 to 162 atoms): 2,412 to 2,562 s each on 16 vCPUs (AMD EPYC).", "LAK single point with a core hole, and its absorption at that density, in VASP, 2 runs (161 to 162 atoms): 1,774 to 1,825 s each on 16 vCPUs (AMD EPYC, Intel Xeon).", "LAK ground state, with core levels and field gradients, in VASP, 2 runs (161 to 162 atoms): 561 to 723 s each on 16 vCPUs (AMD EPYC)."]}